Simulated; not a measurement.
{"formula": "Rb3OsH7", "space_group": "P4_2/mnm", "property": "Mössbauer parameters", "of": {"nucleus": "189Os"}, "method": {"name": "r²SCAN", "program": "dft", "known_error": "These runs use's own PAW data, which differ from the ground state's."}, "notes": ["The parameters are for atoms at rest. Velocities are for the γ ray of 36.2 keV. The coupling is eQVzz, for the ground level's tabulated quadrupole moment Q of +860 mb (Stone, IAEA, INDC(NDS)-0833, 2021).", "The isomer shift is against a source of ¹⁸⁹Ir, from the density at the nucleus by a straight line that is fitted to the measured shifts of 5 sites. So few sites, none of them in an alloy, make the known error itself unsure, and three of them are complex ions, which we calculated in salts of our own choice. We haven't compared this nucleus's calculated couplings with measured ones.", "Spin–orbit coupling is left out, which can move the gradients at and beside Os. In our tests it moved some heavy elements' by next to nothing, and Bi's in Bi₂Se₃ by over half.", "The remaining notes are on the crystal's structure and ground state.", "The gap in r²SCAN is typically 20 to 30% too narrow, by our tests.", "With spin–orbit coupling a gap in r²SCAN is usually too narrow, so it needn't be nearer the real one than the gap without."], "structure": {"cell": {"a": 11.241, "c": 6.007}, "sites": [["Rb", "4f", 0.1212, 0.1212, 0], ["Rb", "8i", 0.2008, 0.4678, 0], ["Os", "4g", 0.199, 0.801, 0], ["H", "4g", 0.3044, 0.6956, 0], ["H", "8i", 0.0863, 0.6954, 0], ["H", "8j", 0.266, 0.266, 0.239], ["H", "8j", 0.3853, 0.3853, 0.3281]], "relaxed_in": "r²SCAN", "starting_structure": "a guess, made by putting other elements into another crystal's structure, and relaxing or resizing it with learned potentials"}, "values": {"sites": {"Os": {"isomer_shift_mm_per_s": 0.05, "quadrupole_coupling_mm_per_s": -9.83, "Vzz_1e21_V_per_m2": -13.8, "asymmetry": 0.48, "Vzz_axis": "at right angles to c (towards a neighbouring H)"}}}, "ground_state": {"method": "r²SCAN", "program": "dft", "energy_above_hull_meV_per_atom": 0, "magnetic_order": "none"}, "notes_on_the_results": {"notes": ["By Löwdin's projections in the DFT code, Os's d orbitals hold 7.27 electrons, and dxy + dx²−y² − (dxz + dyz)/2 − dz² is −0.60, with z along the axis of Vzz. These counts move charge from anions to cations, so they compare only between sites with like neighbours, and to about 0.03 electron. A positive imbalance makes Vzz more positive, but uneven p orbitals, which aren't counted, often outweigh it.", "The remaining notes are on the crystal's structure and ground state.", "An estimate puts this formula's other structure higher. It rests on a stored DFT result in the DFT code's r²SCAN+rVV10, shifted by a fit to the scale of the DFT code's r²SCAN. Only the shift depends on a structure that a learned potential relaxed."]}, "run_times": {"this_property": ["r²SCAN single point with electric field gradients (44 atoms, 54 k-points): 71 s on 4 vCPUs (Intel Xeon).", "r²SCAN single point (44 atoms, 54 k-points): 14 s on 16 vCPUs (AMD EPYC).", "Together these used 8.5 vCPU-minutes."]}}